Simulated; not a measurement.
{"formula": "ThOSe", "space_group": "P4/nmm", "property": "the gap in a hybrid made for molecules, with unscreened exchange at long range", "method": {"name": "a long-range corrected hybrid, starting from the crystal as relaxed in r²SCAN", "program": "dft", "settings": {"hybrid": "LC-wPBE"}, "run_in": "LC-ωPBE", "as_run": ["The DFT code calculated the crystal as relaxed in r²SCAN, with no atom moved, in LC-ωPBE, which has no exact exchange at short range and 100% at long range, on PBE."], "in_general": "CAM-B3LYP (Yanai et al., 2004) and LC-ωPBE (Vydrov and Scuseria, 2006) lack a crystal's screening. Spin–orbit coupling and zero-point motion are left out. Allowing for those, in our tests CAM-B3LYP's gaps were 1 to 3 eV too wide in semiconductors and main-group oxides, and LC-ωPBE's 4 to 5, reaching 5 and 7 with partly filled d shells. CAM-B3LYP was within about 1 eV in alkali halides and alkaline-earth fluorides. The DFT code gives the levels and the moments. Our own scripts find the band edges, taking levels between the k-mesh's points from a like hybrid of shorter range."}, "notes": ["The DFT code calculated the crystal as relaxed in r²SCAN, with no atom moved, in LC-ωPBE, which has no exact exchange at short range and 100% at long range, on PBE."], "values": {"band_gap_by_LC-ωPBE_in_eV": 6.1}, "structure": {"origin_choice": 2, "cell": {"a": 4.038, "c": 7.071}, "sites": [["Th", "2c", 0.25, 0.25, 0.1876], ["O", "2a", 0.75, 0.25, 0], ["Se", "2c", 0.25, 0.25, 0.6384]], "relaxed_in": "r²SCAN", "starting_structure": "a measured one from the Crystallography Open Database"}, "notes_on_the_results": {"notes": ["Band gap (LC-ωPBE): 6.10 eV, direct, at Γ. r²SCAN's own gap is 1.23 eV, and direct."]}, "run_times": {"this_calculation": ["LC-ωPBE single point (6 atoms, 128 k-points): 22 s on 16 vCPUs (AMD EPYC)."]}}